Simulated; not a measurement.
{"fragment": "SiF3", "formula": "SiF3", "covered_by": "Si*, 14 in the cell, or 14.4 a nm²", "face": "CsCl-type RuSi(110)", "about": "Part of a network of reactions for the thermal atomic layer deposition of RuSi on itself. The slab was cut from the crystal at rev-vdW-DF2's lattice (a = 2.931 Å), and is 6.3 Å thick, with its lowest 50% of atoms held and Ru and Si outermost. In rev-vdW-DF2 it had the lowest surface energy of 8 endings of 5 low-index faces that aren't polar, each in its smallest cell, at chemical potentials midway between those of the film's equilibria with its two neighbouring solids. In rev-vdW-DF2's tests of this slab with Cl, CO and an adatom, a finer k-mesh than the energies' moved an energy of adsorption by up to 0.03 eV (1.5%), a wider cell (where the site was the same) by 0.02 eV (1.1%), and more held layers by 0.04 eV (2.2%), where the percentages are of those energies' mean size. The film is taken to be this form of the crystal, though it may grow in another, or be amorphous.", "method": "Plane-wave PAW DFT in our DFT code. rev-vdW-DF2 made the structures and vibrations, from starts that learned potentials proposed, and r²SCAN+rVV10, optB88-vdW and RPBE are single points on those structures. optB88-vdW is close kin to rev-vdW-DF2, so their agreement shows little. RPBE has no dispersion, so it binds large fragments too weakly, to the slab and to each other. A star marks what is adsorbed. Energies are electronic, with no zero-point energy unless they say so. PET-MAD ran with D3 dispersion. The slab is Ru32Si32, with its lowest 32 atoms held, in a cell of 0.97 nm² by 25 Å, with a dipole correction. Its k-mesh is 2×2 shifted for structures and 3×3 for energies, which are extrapolated from a Gaussian smearing of 0.2 eV. Each energy had a search for lower electronic states. rev-vdW-DF2's also tested for a magnet, and the other methods have spin only where it found one. In a bond or a structure the slab's atoms are marked (s) and the layer's (l), and z is from the slab's highest atom under the layer alone. Atoms count as bonded within 1.22 times the sum of their covalent radii plus 0.1 Å, and hollows of different stacking aren't told apart. Wavenumbers are with the slab held still, so by the reduced mass the stretch of a bond to one of its atoms is too low, by up to about half where that atom is much the lighter. The layer is held still too, so the stretch of a heavy atom's bond to one of its light atoms can be several times too low. The layer serves as the surface. Its atoms stay near their places in the lowest arrangement found in which all touch the slab, and none of the slab's moves by over about 1.8 Å. Each energy is taken against that layer alone. Whatever the equation names is added to the whole layer. Whether such a layer would form, or last at a process's temperature, isn't tested here.", "the_layer_alone_in_rev-vdW-DF2": {"copies_by_their_bonds": {"Si to 1 Ru and 1 Si": 10, "Si to 2 Ru and 1 Si": 4}, "contacts_of_bonding_length_between_copies": {"Si–Si": 22}}, "known_errors": ["Against 9 binding energies of H, O and small molecules on Ru, Rh and Ir, derived from measurements, the mean absolute error was 0.33 eV (29% of the mean size) in rev-vdW-DF2, 0.49 (43%) in r²SCAN+rVV10, 0.33 (29%) in optB88-vdW and 0.29 (25%) in RPBE. In rev-vdW-DF2, all of them were too strong. RPBE's error is mostly that of NH₃ and two alkanes, which it binds too weakly or not at all. In rev-vdW-DF2, 7 differences between them of over 0.2 eV (0.61 on average) were 25% off, and 100% had the right sign. So rev-vdW-DF2 missed our pass mark (0.2 eV and 25%, with differences under 50% off and 85% right in sign). Trends between faces are barely tested. No measured case had a halogen, a precursor or a large ligand, or was on Mo or a compound.", "That check is of clean faces. Among spectators only two values were checked, water's binding among O on Ru and CO's barrier to burning among O on Rh (with 0.44 of a layer, against the measured 0.5), and the mean absolute error was 0.18 eV (20% of the mean size) in rev-vdW-DF2, 0.33 (37%) in r²SCAN+rVV10, 0.18 (21%) in optB88-vdW and 0.27 (30%) in RPBE. These are too few for a pass.", "A lower arrangement may exist. A fragment that is no step's reactant has seldom had such a start.", "Of 161 random states and tops on covered faces, a search twice as long from another seed found one lower by over 0.1 eV for 29 (18%), by 1.12 eV at most, and only a higher one for 25. It found one for 1 of the 2 that had none.", "In 14 random cases with no spin in the narrower cells, VASP's r²SCAN+rVV10 gave the saddles' heights over their two ends within 0.008 eV of this program's on average (1.0% of their mean size), and 0.04 eV at worst."], "search": "The learned potential PET-MAD relaxed 112 starts, and then 64 changes to the lowest. Another learned potential relaxed the lowest again, with more starts. DFT relaxed 5 of the proposed structures.", "reaction": "3 HF(g) + SiH4(g) → SiF3* + 3.5 H2(g)", "its_energy_eV": {"covered": {"rev-vdW-DF2": -4.2, "r²SCAN+rVV10": -4.39, "optB88-vdW": -4.51, "RPBE": -3.49, "range": "1.02 eV, 25% of their mean size (0.31 eV without RPBE)", "signs": "agree"}, "clean": {"rev-vdW-DF2": -4.84, "r²SCAN+rVV10": -5.19, "optB88-vdW": -5.01, "RPBE": -3.97}}, "rise_from_the_clean_face_eV": {"rev-vdW-DF2": 0.64, "r²SCAN+rVV10": 0.8, "optB88-vdW": 0.5, "RPBE": 0.48, "range": "0.32 eV, 53% of their mean size (0.30 eV without RPBE)", "signs": "agree"}, "in_rev-vdW-DF2": {"bonded": "Si to 1 Si", "bonded_on_the_clean_face": "Si to 1 Ru", "bonds_to_the_slab_Å": {"Si2–Si(l)": [2.34]}, "own_bonds_Å": {"F1–Si2": 1.6, "Si2–F3": 1.6, "Si2–F4": 1.6}, "bader_charge_e": -0.36, "bader_charges_e": {"F1": -0.85, "Si2": 2.2, "F3": -0.85, "F4": -0.85}, "work_function_eV": {"the_layer_alone": 4.31, "with_it": 5.12}, "wavenumbers_cm-1": "22 26 29 143 150 156 292 295 433 788 885 892", "structure_Å": "F1 0.00 0.00 5.44; Si2 0.89 -1.29 5.08; F3 0.37 -2.47 6.03; F4 2.38 -0.95 5.55; Si(l) 0.75 -1.79 2.80"}, "run_times": ["a search for a fragment's layers with the learned potential PET-MAD (84 atoms): 1,604 s on 16 vCPUs (AMD EPYC).", "anneals by molecular dynamics, and relaxations with a learned potential, and not DFT (78 atoms): 102 s on one shared H100.", "relaxations with a learned potential, and not DFT, 2 runs (78 to 82 atoms): 2 to 28 s each on one shared H100.", "rev-vdW-DF2 relaxation of a slab in our DFT code, 10 runs (78 to 82 atoms): 53 to 348 s each on 16 vCPUs (AMD EPYC, Intel Xeon).", "rev-vdW-DF2 single point on a slab in our DFT code, with a search for lower electronic states, 4 runs (78 to 82 atoms): 32 to 235 s each on 16 vCPUs (AMD EPYC, Intel Xeon).", "a search for a fragment's poses with the learned potential PET-MAD (82 atoms): 426 s on 16 vCPUs (AMD EPYC).", "r²SCAN+rVV10 single point on a slab in our DFT code, with a search for lower electronic states, 2 runs (78 to 82 atoms): 114 to 135 s each on 16 vCPUs (AMD EPYC, Intel Xeon).", "optB88-vdW single point on a slab in our DFT code, with a search for lower electronic states, 2 runs (78 to 82 atoms): 37 to 62 s each on 16 vCPUs (AMD EPYC, Intel Xeon).", "RPBE single point on a slab in our DFT code, with a search for lower electronic states, 2 runs (78 to 82 atoms): 26 to 38 s each on 16 vCPUs (AMD EPYC, Intel Xeon).", "rev-vdW-DF2 force constants of an adsorbate by finite differences in our DFT code (82 atoms): 211 s on 16 vCPUs (AMD EPYC)."]}